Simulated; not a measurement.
{"formula": "CaHfNi10", "space_group": "Pmmm", "property": "Bader charges", "method": {"name": "r²SCAN, with Bader's analysis of the density", "program": "our DFT code", "known_error": "In our tests on over 100 crystals, our DFT code's and VASP's mean charges of an element differed by 0.01 e in the median, and by about 0.3 e at most, in perchlorates, where our DFT code's match a calculation with all the electrons."}, "notes": ["Sites are numbered by element in the order of the structure's list, and are given only where an element's atoms differ by 0.05 e or more.", "A Bader charge is not an oxidation state: in a salt it's usually smaller, and in an alloy it also counts how the atoms share the space.", "Our own script averages the atoms' charges, and gives any maximum of the density on a bond between two like atoms of a non-metal or metalloid to those atoms.", "Electrons between the atoms, as in an electride, count as an atom's unless the density has a maximum there.", "The values leave out spin–orbit coupling.", "The remaining notes are on the crystal's structure and ground state.", "r²SCAN can give a metal moments that are too large, or that the real one lacks, and can choose the wrong order."], "structure": {"cell": {"a": 3.903, "b": 4.776, "c": 8.275}, "sites": [["Ca", "1a", 0, 0, 0], ["Hf", "1g", 0, 0.5, 0.5], ["Ni", "1d", 0.5, 0, 0.5], ["Ni", "1f", 0.5, 0.5, 0], ["Ni", "2q", 0, 0, 0.341], ["Ni", "2r", 0, 0.5, 0.1775], ["Ni", "4v", 0.5, 0.2564, 0.2598]], "relaxed_in": "r²SCAN", "starting_structure": "a calculated one from the Alexandria database"}, "values": {"mean_charges_e": {"Ca": 1.35, "Hf": 1.82, "Ni": -0.32}, "charges_of_unlike_sites_e": {"Ni1": -0.28, "Ni2": -0.29, "Ni3": -0.36, "Ni4": -0.34, "Ni5": -0.3}, "mean_basin_volumes_Å3": {"Ca": 12.2, "Hf": 13.5, "Ni": 12.9}}, "ground_state": {"method": "r²SCAN", "program": "our DFT code", "energy_above_hull_meV_per_atom": 33, "magnetic_order": "ferromagnetic"}, "run_times": {"this_property": ["Our DFT code, r²SCAN single point with Bader charges (12 atoms, 576 k-points, spin-polarised): 78 s on 16 vCPUs (AMD EPYC)."]}}